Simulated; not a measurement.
{"formula": "Ti2GeO6", "space_group": "Ibam", "property": "Seebeck coefficient against doping and temperature", "of": {"carriers": "electrons"}, "method": {"name": "Boltzmann equation at a constant relaxation time, on r²SCAN's bands with spin–orbit coupling", "program": "The DFT code and BoltzTraP2 26.3.1", "known_error": "In our only tests with gaps over 1 eV in r²SCAN, on three oxides and TiCoSb, whose gaps reach 2.2 eV, it fell short of all 14 measured coefficients, typically by a third."}, "notes": ["BoltzTraP2 interpolated the bands from 110 k-points that symmetry leaves distinct, and misses further points near the edges by about 2 meV.", "Each mass is that of one parabolic band with as many electrons and the same conductivity or Seebeck coefficient.", "The values without an axis are for grains of all orientations side by side.", "While one sign of carrier conducts, the coefficient depends on how the relaxation time changes with energy, and not on its length. The second set of values has scattering in proportion to the density of states, which in doped crystals missed measurements by more, nearly always falling short, and sometimes had the wrong sign.", "Doping only moves the Fermi level in the static crystal's bands, which is crude at 10²¹ per cm³. Phonon drag and polarons are left out, and whether the crystal can be so doped or so heated isn't calculated.", "The remaining notes are on the crystal's structure and ground state.", "In a wide-gap oxide of Ti, V, Nb, Ta, Mo or W, the gap in r²SCAN is typically 0 to 15% below the measured edge of absorption, by our tests."], "caution": "Some of these results are doubtful; see the notes after them.", "structure": {"cell": {"a": 5.346, "b": 11.778, "c": 9.852}, "sites": [["Ti", "8j", 0.2305, 0.335, 0], ["Ge", "4a", 0, 0, 0.25], ["O", "8j", 0.0996, 0.7023, 0], ["O", "16k", 0.1903, 0.0852, 0.3502]], "relaxed_in": "r²SCAN", "starting_structure": "a calculated one from the Alexandria database"}, "values": {"net_doping_per_cm3": [1e+18, 1e+19, 1e+20, 1e+21], "seebeck_coefficient_microvolt_per_K": {"300 K": [-638, -441, -255, -128], "600 K": [-776, -578, -382, -202], "900 K": [-829, -631, -433, -240]}, "seebeck_coefficient_with_scattering_by_density_of_states_microvolt_per_K": {"300 K": [-549, -351, -161, -20], "600 K": [-669, -471, -276, -107], "900 K": [-742, -544, -347, -164]}, "seebeck_coefficient_by_axis_microvolt_per_K": {"a": {"300 K": [-656, -459, -273, -142], "600 K": [-792, -593, -397, -214], "900 K": [-839, -641, -443, -248]}, "b": {"300 K": [-595, -397, -205, -59], "600 K": [-707, -509, -313, -138], "900 K": [-772, -573, -376, -188]}, "c": {"300 K": [-637, -440, -255, -128], "600 K": [-770, -571, -376, -194], "900 K": [-820, -622, -424, -230]}}, "conductivity_over_relaxation_time_1e18_per_ohm_m_s": {"300 K": [0.01, 0.1, 0.99, 7.2], "600 K": [0.0069, 0.069, 0.68, 6.1], "900 K": [0.0054, 0.054, 0.54, 5.1]}, "conductivity_over_relaxation_time_by_axis_1e18_per_ohm_m_s": {"a": {"300 K": [0.019, 0.19, 1.9, 15], "600 K": [0.015, 0.15, 1.4, 13], "900 K": [0.012, 0.12, 1.2, 12]}, "b": {"300 K": [0.0075, 0.074, 0.67, 3.0], "600 K": [0.0031, 0.03, 0.29, 2.0], "900 K": [0.0018, 0.018, 0.17, 1.4]}, "c": {"300 K": [0.0048, 0.048, 0.46, 3.4], "600 K": [0.0031, 0.031, 0.31, 2.7], "900 K": [0.0024, 0.024, 0.23, 2.2]}}, "fermi_level_above_the_conduction_band_bottom_eV": {"300 K": [-0.12, -0.06, 0.0, 0.09], "600 K": [-0.33, -0.21, -0.09, 0.04], "900 K": [-0.56, -0.38, -0.2, -0.01]}, "conductivity_mass_in_electron_masses": {"300 K": [2.7, 2.7, 2.8, 3.9], "600 K": [4.1, 4.1, 4.1, 4.6], "900 K": [5.2, 5.2, 5.2, 5.6]}, "seebeck_mass_in_electron_masses": {"300 K": [3.1, 3.1, 3.3, 4.9], "600 K": [4.5, 4.5, 4.5, 4.9], "900 K": [4.5, 4.5, 4.5, 4.5]}, "highest_power_factor_over_relaxation_time_1e10_W_per_m_K2_s": {"300 K": 12, "600 K": 25, "900 K": 29}, "doping_at_that_power_factor_per_cm3": {"300 K": 1e+21, "600 K": 1e+21, "900 K": 1e+21}, "seebeck_coefficient_at_that_power_factor_microvolt_per_K": {"300 K": -128, "600 K": -202, "900 K": -240}, "gap_of_these_bands_eV": 4.43}, "ground_state": {"method": "r²SCAN", "program": "dft", "energy_above_hull_meV_per_atom": 119, "magnetic_order": "none"}, "notes_on_the_results": {"notes": ["The bands have a gap of 4.43 eV, against a gap of 4.43 eV without spin–orbit coupling.", "Within 0.3 eV of their bottom, the conduction bands have minima at the zone-boundary point k = (0, 1, 0) (one valley) and at the zone-boundary point k = (0, 1, 0) (one valley, 0.10 eV higher). Here k is in the reciprocal axes of the conventional cell. Valleys with a barrier of under 15 meV between them count as one.", "The highest power factor is sought among the dopings of 10¹⁷ to 10²¹ per cm³ that give the coefficient the carriers' own sign, and leave the Fermi level within 0.5 eV of the gap. At 300, 600 and 900 K it is still rising at one of those limits.", "The remaining notes are on the crystal's structure and ground state.", "The crystal's relaxation began in space group C2/c with 18 atoms in the primitive cell, and ended within 0.03 Å of the higher symmetry of space group Ibam."]}, "run_times": {"this_property": ["r²SCAN+SOC single point with band energies, 2 runs (18 atoms, 36 k-points): 24 s (bands at 46 k-points) and 42 s (bands at 100 k-points) on 16 vCPUs (AMD EPYC).", "BoltzTraP2, band interpolation and Boltzmann transport (18 atoms, 22 bands, 110 irreducible k-points): 5 s on 4 vCPUs (AMD EPYC).", "BoltzTraP2, band interpolation and search for valleys (18 atoms, 22 bands, 110 irreducible k-points): 2 s on 4 vCPUs (AMD EPYC).", "Together these used 18 vCPU-minutes."]}}